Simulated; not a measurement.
{"step": "Ir(hfac)(CO)* → Ir(hfac)* + CO*", "abbreviations": {"hfac": "hexafluoroacetylacetonate, C5HO2F6"}, "face": "Ir(111)", "about": "Part of a network of reactions for the thermal atomic layer deposition of Ir on itself. The slab was cut from the crystal at rev-vdW-DF2's lattice (a = 3.859 Å), and is 11.1 Å thick, with its lowest 67% of atoms held. In rev-vdW-DF2's tests of this slab with Cl, CO and an adatom, a finer k-mesh than the energies' moved an energy of adsorption by up to 0.02 eV (1.0%), a wider cell (where the site was the same) by 0.05 eV (2.3%), and more held layers by 0.06 eV (2.9%), where the percentages are of those energies' mean size.", "method": "Plane-wave PAW DFT in our DFT code. rev-vdW-DF2 made the structures and vibrations, from starts that learned potentials proposed, and r²SCAN+rVV10, optB88-vdW and RPBE are single points on those structures. optB88-vdW is close kin to rev-vdW-DF2, so their agreement shows little, and RPBE has no dispersion, so it binds large fragments too weakly. A star marks what is adsorbed. Each fragment is alone in its cell on a clean face, where a film that grows is crowded and rough. Energies are electronic, with no zero-point energy unless they say so. The slab is Ir150, with its lowest 100 atoms held, in a cell of 1.61 nm² by 30 Å, with a dipole correction. Its k-mesh is 2×2 shifted for structures and 3×3 shifted for energies, which are extrapolated from a Gaussian smearing of 0.2 eV. Each energy had a search for lower electronic states. rev-vdW-DF2's also tested for a magnet, and the other methods have spin only where it found one. Wavenumbers are with the slab held still, so by the reduced mass the stretch of a bond to one of its atoms is too low, by up to about half where that atom is much the lighter. Reactants and products are each at their lowest found, and apart, from runs that aren't among those timed here. Atoms count as bonded within 1.22 times the sum of their covalent radii plus 0.1 Å, and hollows of different stacking aren't told apart.", "search": "The learned potential PET-MAD began 18 scans and 40 guesses with the bonds half made, and refined the lowest, which it also tried at 24 other places. Another learned potential climbed from 32 copies of the lowest tops. DFT tried 3 of the lowest paths, and a lower one may exist. Moves between sites and conformers are taken to be faster than the step. One calculator jumped between all these structures, which is the likely cause of any warning on its trajectory's energy.", "known_errors": ["Against 15 barriers of small molecules on Ru, Rh, Ir and NiAl, derived from measurements (three are those of functionals that match molecular beams, one of them RPBE), the mean absolute error was 0.41 eV (46% of the mean size) in rev-vdW-DF2, 0.50 (55%) in r²SCAN+rVV10, 0.35 (39%) in optB88-vdW and 0.16 (18%) in RPBE. On average rev-vdW-DF2 put the 7 from the gas 0.56 eV (77%) too low, the 5 splittings on the surface 0.29 eV (31%) too low and the 3 recombinations 0.28 eV (22%) too high. In rev-vdW-DF2, 29 differences between them of over 0.2 eV (0.87 on average) were 58% off, and 86% had the right sign. So rev-vdW-DF2 missed our pass mark (0.2 eV and 25%, with differences under 50% off and 85% right in sign). RPBE met it. Trends between faces are barely tested. No measured case had a halogen, a precursor or a large ligand, or was on Mo or a silicide.", "In all 26 whole reactions that were checked against tabulated enthalpies (of metal halides, carbonyls and RuO₄), all four methods put the way from the gaseous precursor to the film too far uphill, by a mean 1.6 to 1.9 eV a molecule (47% to 57% of the mean size). Their spread doesn't show this error, and how it's shared among the steps is unknown.", "A random 162 steps were searched again on PET-MAD alone, about three times as hard and from another seed. In rev-vdW-DF2 its top was over 0.1 eV lower (about 14% of a typical barrier) in 24, and that much higher in 11. Only 10 of the lower ones were converged saddles that lead to the products, and those were at most 0.5 eV lower.", "As a test of the program alone, VASP made r²SCAN+rVV10 single points on the same structures for 1099 steps of smaller fragments without spin. Its barriers differed from our DFT code's by a mean 0.004 eV (0.6% of their mean size), and by at most 0.03."], "outcome": "The top is a saddle that was converged on DFT's forces, with a negative curvature along its mode. DFT relaxations from its two sides gave the structures before and after it. Those could stop at 0.05 eV/Å, so either may be a shelf and no true minimum.", "top_above_the_reactants_eV": {"rev-vdW-DF2": 0.44, "r²SCAN+rVV10": 0.65, "optB88-vdW": 0.43, "RPBE": -0.59, "range": "1.24 eV, 235% of their mean size (0.22 eV without RPBE)"}, "reaction_energy_eV": {"rev-vdW-DF2": -0.08, "r²SCAN+rVV10": 0.15, "optB88-vdW": -0.07, "RPBE": -1.31, "range": "1.46 eV, 363% of their mean size (0.23 eV without RPBE)", "signs": "differ"}, "rates": {"about": "By transition-state theory, at kT/h over the highest in free energy of the top and the two sides, with no tunnelling, diffusion or count of equivalent paths. Where two fragments meet, a constant is per site, and is to be multiplied by both coverages. The adsorbate's atoms vibrate harmonically on a rigid slab, with imaginary modes and those under 50 cm⁻¹ raised to that, which understates the entropy of what is loosely bound.", "°C": [200, 300, 400], "forward": {"rev-vdW-DF2_zero_point_change_to_the_top_eV": 0.02, "rev-vdW-DF2_prefactor_over_the_top_at_300_°C_per_s": "2.0e+13", "log10_rate_constant_per_s": {"rev-vdW-DF2": [8.3, 9.2, 9.9], "r²SCAN+rVV10": [6.2, 7.4, 8.3], "optB88-vdW": [8.5, 9.4, 10.0], "RPBE": [13.0, 13.1, 13.1], "range": [6.8, 5.7, 4.8], "range_without_RPBE": [2.3, 2.0, 1.7]}}, "backward": {"rev-vdW-DF2_zero_point_change_to_the_top_eV": -0.01, "rev-vdW-DF2_prefactor_over_the_top_at_300_°C_per_s": "1.1e+12", "log10_rate_constant_per_s": {"rev-vdW-DF2": [6.6, 7.5, 8.2], "r²SCAN+rVV10": [6.8, 7.8, 8.4], "optB88-vdW": [6.8, 7.8, 8.4], "RPBE": [-2.0, 0.5, 2.2], "range": [8.8, 7.3, 6.2], "range_without_RPBE": [0.2, 0.3, 0.2]}}}, "in_rev-vdW-DF2": {"apart": {"Ir(hfac)(CO)*": "Ir to 3 Ir; O to 1 Ir; C to 1 Ir (×2)", "Ir(hfac)*": "Ir to 3 Ir", "CO*": "C to 1 Ir"}, "along_the_path": {"before": {"eV_against_the_top_on_the_structures_mesh": -0.32, "parting_Ir1–C2_Å": 2.01, "bonded": "Ir to 3 Ir; C to 1 Ir"}, "top": {"eV_against_the_top_on_the_structures_mesh": 0.0, "parting_Ir1–C2_Å": 2.72, "bonded": "Ir to 3 Ir; C to 1 Ir"}, "after": {"eV_against_the_top_on_the_structures_mesh": -0.23, "parting_Ir1–C2_Å": 3.54, "bonded": "Ir to 3 Ir; C to 1 Ir"}}, "at_the_top": {"bonds_to_the_slab_Å": {"Ir1–Ir(s)": [2.46, 2.51, 2.86], "C2–Ir(s)": [1.86]}, "own_bonds_Å": {"C2–O3": 1.16, "Ir1–O4": 1.99, "O4–C5": 1.29, "C5–C6": 1.39, "C6–C8": 1.4, "Ir1–O9": 2.05, "C8–O9": 1.28, "C8–C10": 1.54, "C10–F11": 1.35, "C10–F12": 1.35, "C10–F13": 1.35, "C5–C14": 1.54, "C14–F15": 1.35, "C14–F16": 1.35, "C14–F17": 1.35}, "bader_charge_e": -0.16, "bader_charges_e": {"Ir1": 0.56, "C2": 0.94, "O3": -1.08, "O4": -1.02, "C5": 0.74, "C6": 0.01, "C8": 0.78, "O9": -1.03, "C10": 1.78, "F11": -0.61, "F12": -0.62, "F13": -0.61, "C14": 1.78, "F15": -0.62, "F16": -0.62, "F17": -0.62}, "work_function_eV": {"clean": 5.75, "with_it": 5.5}, "d_band_centre_of_the_bonded_atoms_when_clean_eV": -2.13, "largest_move_of_a_slab_atom_Å": 0.3, "wavenumbers_cm-1": "50i 13 14 20 22 29 50 67 88 92 102 109 133 150 185 202 246 256 258 320 347 348 387 440 486 497 500 509 512 579 593 665 682 720 731 799 825 930 1074 1095 1102 1116 1129 1148 1200 1281 1396 1509 1526 1977 3158", "structure_Å": "Ir1 0.00 0.00 2.05; C2 0.25 2.71 2.10; O3 0.39 3.13 3.17; O4 0.25 -1.74 3.00; C5 -0.28 -2.09 4.11; C6 -1.08 -1.33 4.96; H7 -1.46 -1.78 5.87; C8 -1.39 0.01 4.69; O9 -1.02 0.70 3.68; C10 -2.26 0.81 5.67; F11 -3.36 1.26 5.04; F12 -2.64 0.07 6.73; F13 -1.57 1.88 6.13; C14 0.06 -3.55 4.46; F15 1.39 -3.76 4.41; F16 -0.54 -4.38 3.58; F17 -0.37 -3.88 5.70; Ir(s) 1.53 -0.14 0.06; Ir(s) 0.08 2.27 0.30; Ir(s) -1.39 -0.12 0.03"}}, "notes": ["Whatever has over nine atoms other than H is in a wider cell than the rest. Each energy is taken against its own cell's clean slab.", "In RPBE the top lies below the reactants or the products, so the barrier is only the rise to the higher of those."], "run_times": ["a search for a fragment's poses with the learned potential PET-MAD (167 atoms): 1,485 s on 16 vCPUs (Intel Xeon).", "a search for a step's saddles with the learned potential PET-MAD (167 atoms): 3,464 s on 16 vCPUs (AMD EPYC).", "rev-vdW-DF2 search for a saddle and its ends in our DFT code, with the learned potential PET-MAD choosing the steps, 2 runs (167 atoms): 2,224 to 3,297 s each on 16 vCPUs (AMD EPYC).", "rev-vdW-DF2 relaxation of a slab in our DFT code (150 atoms): 177 s on 16 vCPUs (AMD EPYC).", "a run of our DFT code that needed more memory, 2 runs (150 to 167 atoms): 260 to 433 s each on 16 vCPUs (AMD EPYC).", "rev-vdW-DF2 single point on a slab in our DFT code, with a search for lower electronic states, 2 runs (150 to 167 atoms): 962 to 2,322 s each on 32 vCPUs (AMD EPYC, Intel Xeon).", "r²SCAN+rVV10 single point on a slab in our DFT code, with a search for lower electronic states, 2 runs (150 to 167 atoms): 475 to 995 s each on 16 vCPUs (AMD EPYC).", "optB88-vdW single point on a slab in our DFT code, with a search for lower electronic states, 2 runs (150 to 167 atoms): 189 to 383 s each on 16 vCPUs (AMD EPYC).", "RPBE single point on a slab in our DFT code, with a search for lower electronic states, 2 runs (150 to 167 atoms): 123 to 313 s each on 16 vCPUs (AMD EPYC, Intel Xeon).", "rev-vdW-DF2 single point on a slab in our DFT code, with a search for lower electronic states (150 atoms): 111 s on 16 vCPUs (AMD EPYC).", "searches for saddles and their ends with a learned potential, and not DFT (167 atoms): 49 s on one shared H100.", "rev-vdW-DF2 force constants of an adsorbate by finite differences in our DFT code, 3 runs (167 atoms): 1,642 to 4,242 s each on 16 vCPUs (AMD EPYC, Intel Xeon)."]}